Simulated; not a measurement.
{"formula": "La3SnN", "space_group": "P6_3/mmc", "property": "relaxed structure and formation energy", "method": {"name": "r²SCAN+rVV10", "program": "dft", "known_error": "On compounds with a large volume per atom in our tests, it missed measured formation enthalpies by 0.06 eV per atom and volumes by 1.7% on average. Its competing phases and elements may have used any of our builds. Put on one zero, their energies agreed within 0.13 meV per atom in nine of ten, but about one magnetic run in fifty ended in another state."}, "notes": ["A learned potential took the relaxation's first steps, and DFT finished it. No distortion of lower symmetry was looked for, except any that an order of spins or orbitals brings, so the crystal may be unstable against one.", "The values with spin–orbit coupling rest on a further run, with no atom moved and the spins started along c. All the others leave it out.", "The hull is built from a list of measured and predicted phases of these elements, in the same method. Most of those were relaxed by a learned potential and then loosely by DFT, which in a few left the potential's cell as it was.", "The states at the Fermi level are averaged over about 0.1 eV.", "The formation energy is relative to double hcp La, grey Sn and N₂ molecules."], "caution": "Some of these results are doubtful; see the notes after them.", "structure": {"cell": {"a": 7.119, "c": 6.04}, "sites": [["La", "6h", 0.835, 0.67, 0.25], ["Sn", "2c", "1/3", "2/3", 0.25], ["N", "2a", 0, 0, 0]], "relaxed_in": "r²SCAN+rVV10", "before_relaxation": {"source": "a calculated one from the Alexandria database", "space_group": "P6_3/mmc", "cell": {"a": 7.154, "c": 6.058}, "sites": [["La", "6h", 0.8358, 0.6716, 0.25], ["Sn", "2c", "1/3", "2/3", 0.25], ["N", "2a", 0, 0, 0]]}}, "values": {"formation_energy_eV_per_atom": -1.15, "energy_above_hull_meV_per_atom": 35, "cohesive_energy_eV_per_atom": 5.34, "band_gap_eV": 0.0, "states_at_fermi_level_per_eV_per_atom": 0.62, "unenhanced_sommerfeld_coefficient_mJ_per_K2_per_mol_of_atoms": 1.46, "density_g_per_cm3": 6.88, "volume_Å3_per_atom": 26.51, "magnetic_order": "ferromagnetic", "kind_of_order_is_decided_in_this_method": false, "net_moment_μB_per_formula_unit": 1.27, "formation_energy_with_spin_orbit_eV_per_atom": -1.151, "band_gap_with_spin_orbit_eV": 0.0, "dimensions_of_bonding": 3, "is_polar": false, "nearest_neighbours_Å": {"La–N": 2.53, "La–Sn": 3.56}, "neighbours": {"La": "2 N at 2.53 Å (73° apart), 8 La (2 at 3.52, 2 at 3.60 and 4 at 3.64 Å) and 4 Sn (2 at 3.56 and 2 at 3.66 Å)", "Sn": "12 La (6 at 3.56 and 6 at 3.66 Å) [anticuboctahedron]", "N": "6 La at 2.53 Å [NLa₆ octahedron]"}, "lowest_mixture_of_other_formulas": [{"formula": "La10Sn4N3", "space_group": "I4/mmm", "share_of_atoms": 0.85, "formation_energy_eV_per_atom": -1.152, "structure_is_from": "Alexandria"}, {"formula": "La4N3", "space_group": "R-3m", "share_of_atoms": 0.117, "formation_energy_eV_per_atom": -1.388, "structure_is_from": "OQMD"}, {"formula": "La", "share_of_atoms": 0.033}], "energy_above_that_mixture_meV_per_atom": -9}, "notes_on_the_results": {"notes": ["A rougher run with slight opposed spins ended close enough in energy to parallel spins that those may not be the lowest, so the kind of order isn't decided.", "The crystal lies 35 meV per atom above another structure of this formula, one from the Materials Project in space group Pm-3m. That structure has a formation energy of −1.186 eV per atom and 26.3 Å³ per atom, and is listed with 5 atoms in its primitive cell. On its own mesh of k-points, that structure's gap is zero in r²SCAN+rVV10.", "DFT often gives a metal weak moments that the real one lacks, so this one's may not be real.", "Its states at the Fermi level have no value with spin–orbit coupling, since the ground state and the further runs with it and without it don't all have the same net moment, which may or may not be the coupling's doing."]}, "run_times": {"relaxation_and_ground_state": ["The learned potential PET-MAD, first guess at the structure, which DFT may not use (10 atoms): 11 s on 4 vCPUs (AMD EPYC).", "r²SCAN+rVV10 single point, 3 runs (10 atoms): from 19 s (4×4×4 k-mesh, spin-polarised) to 31 s (392 k-points) on 4 vCPUs (Intel Xeon), summing to 77 s.", "r²SCAN+rVV10 single point, 8 runs (spin-polarised): from 8 s (10 atoms, 252 k-points, light settings) to 25 s (20 atoms, 126 k-points, light settings) on 16 vCPUs (AMD EPYC), summing to 1.9 min.", "r²SCAN+rVV10 relaxation, 2 runs (10 atoms, 162 k-points, 4 steps): 7 s and 32 s (spin-polarised) on 16 vCPUs (AMD EPYC).", "r²SCAN+rVV10 single point with band energies (10 atoms, 392 k-points, bands at 92 k-points, spin-polarised): 36 s on 16 vCPUs (Intel Xeon).", "r²SCAN+rVV10 single point with density of states (10 atoms, 80 k-points, 640-point k-mesh for the density of states, spin-polarised): 17 s on 16 vCPUs (AMD EPYC).", "r²SCAN+rVV10+SOC single point with density of states (10 atoms, 80 k-points, 640-point k-mesh for the density of states): 38 s on 16 vCPUs (AMD EPYC).", "Together these used 71 vCPU-minutes."]}}